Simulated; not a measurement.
{"formula": "Ca2CuO3", "space_group": "Immm", "property": "the elastic constants, and the bulk, shear and Young's moduli, in a hybrid", "method": {"name": "small strains in a hybrid, starting from the crystal as relaxed in r²SCANh", "program": "dft", "run_in": "r²SCANh", "as_run": ["The DFT code strained the relaxed crystal in r²SCANh. Its stresses aren't corrected for its coarse k-mesh, since we make no such correction for a magnetic insulator."], "by_quantity": ["bulk modulus: r²SCANh, Hill's mean"], "in_general": "The crystal is strained slightly along each independent direction, in the hybrid that relaxed it and its own magnetic order. Each cell's atoms are relaxed on a coarse k-mesh, and r²SCAN's change of stress on a fine one corrects for that, except in a magnetic or correlated insulator, or where a strain nearly closes r²SCAN's gap. The moduli are Hill's means at 0 K. The DFT code relaxes the crystal and each strained cell's atoms, and gives the stresses. Our own scripts combine them and fit the constants."}, "notes": ["The DFT code strained the relaxed crystal in r²SCANh. Its stresses aren't corrected for its coarse k-mesh, since we make no such correction for a magnetic insulator."], "values": {"bulk_modulus_in_GPa": 128, "shear_modulus_in_GPa": 73, "Young's_modulus_in_GPa": 184}, "structure": {"cell": {"a": 3.241, "b": 3.761, "c": 12.164}, "sites": [["Ca", "4i", 0, 0, 0.3499], ["Cu", "2a", 0, 0, 0], ["O", "2d", 0.5, 0, 0.5], ["O", "4i", 0, 0, 0.1603]], "relaxed_in": "r²SCANh", "starting_structure": "a measured one from the Crystallography Open Database"}, "notes_on_the_results": {"notes": ["Elastic constants in GPa (atoms relaxed under strains of about 1%, x along a and y in the plane of a and b, averaged over magnetic domains): C₁₁ = 197, C₁₂ = 39.7, C₁₃ = 48.6, C₂₂ = 293, C₂₃ = 125, C₃₃ = 280, C₄₄ = 118, C₅₅ = 47.8, C₆₆ = 44.1.", "A polycrystal, by Hill's mean: bulk modulus 128 GPa, shear modulus 73.0 GPa, Young's modulus 184 GPa, Poisson's ratio 0.26."]}, "run_times": {"this_calculation": ["r²SCANh relaxation in a fixed cell for the elastic constants, 9 runs (12 atoms, 36 k-points, spin-polarised): from 16 s (2 steps) to 25 s (4 steps) on 16 vCPUs (AMD EPYC), summing to 2.9 min."]}}